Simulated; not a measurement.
{"material": "amorphous Al₀.₅Ta₀.₅O₁.₄₅N₀.₃₆ on GaN", "family": "amorphous insulators on GaN and silicon carbide", "design": {"channel": "GaN", "host": "Al", "guest": "Ta", "share": 0.5, "nitrogen": 0.2}, "what": "one cell of amorphous Al₀.₅Ta₀.₅O₁.₄₅N₀.₃₆", "formula": "Al19Ta19N14O55", "method": "Quenched from the melt with the learned potential PET-MAD, which also gave the vibrations, and relaxed with its cell in r²SCAN (our DFT code). The gap with vibrations is from one snapshot, so its difference from the gap at rest is noisy. A gap is at Γ. It passes over one filled level for every 20 anions, and up to as many empty ones that are spread over fewer than ten atoms. The optical permittivity is from r²SCAN in VASP.", "check_against_measurements": {"summary": "Barriers for holes were compared with 18 photoemission values from three groups, mostly of simple oxides on GaN. A change of insulator within one group's values was 0.63 eV off, against 1.03 eV for predicting no change, but among the metal oxides alone it was hardly better than predicting no change. Barriers for electrons failed the same check (1.6 eV off, no better than no change), and oxynitrides, the interface's own dipole and the other properties are unchecked.", "properties": {"barrier for holes": {"bar": "missed, with an error in a change of 0.63 eV, where 0.5 was allowed and predicting no change gives 1.03", "least_change_taken_as_resolved": "0.65 eV"}}, "failed": {"barrier for electrons": "an error in a change of 1.63 eV, against a bar of 0.50 and 1.60 for predicting no change"}}, "caveats": ["The hybrid's gaps of these glasses can miss those of real films by about 2 eV either way. Silica's is 9.9 eV against a measured 8.9 (Afanas'ev and Stesmans, 2000), and MgO's barriers on GaN are 2.3 eV for holes and 0.1 for electrons, against a measured 1.2 and 2.8 (Supardan and colleagues, 2019)."], "caution": "Some of these results are doubtful; see the notes after them.", "quench_ps": 14.4, "partly_crystallised": false, "density_g_cm3": 5.746, "optical_permittivity_zz": 3.812, "gap_ev": {"r2scan": 3.215, "hse06": 4.08, "dielectric_dependent_pbe0": 4.937, "dielectric_dependent_pbe0_with_vibrations": 4.717}, "cations": {"Al": {"anions_around": 4.316, "median_bond_angstrom": 1.792}, "Ta": {"anions_around": 5.263, "median_bond_angstrom": 1.963}}, "largest_force_left_ev_angstrom": 0.043, "structure_from_learned_potential": {"lattice_angstrom": [[11.336, 0.0, 0.0], [0.0, 11.336, 0.0], [0.0, 0.0, 11.336]], "sites_fractional": [["O", 0.1156, 0.614, 0.4824], ["O", 0.0372, 0.5633, 0.7146], ["O", 0.9645, 0.6517, 0.3029], ["O", 0.2658, 0.6048, 0.856], ["N", 0.8972, 0.2685, 0.7756], ["O", 0.3361, 0.7075, 0.4769], ["Al", 0.2638, 0.5664, 0.4954], ["Al", 0.5994, 0.5491, 0.9077], ["Ta", 0.173, 0.841, 0.134], ["Al", 0.2355, 0.3252, 0.9405], ["Al", 0.9814, 0.184, 0.9098], ["Al", 0.8886, 0.15, 0.6594], ["Ta", 0.5318, 0.3345, 0.1248], ["N", 0.4354, 0.4402, 0.2216], ["O", 0.9976, 0.1601, 0.1914], ["O", 0.9946, 0.0294, 0.8787], ["Al", 0.9912, 0.571, 0.5694], ["O", 0.7938, 0.946, 0.4708], ["O", 0.5039, 0.0522, 0.6572], ["Ta", 0.1366, 0.1314, 0.2716], ["O", 0.2727, 0.1883, 0.0095], ["O", 0.6387, 0.6941, 0.869], ["Ta", 0.1243, 0.6261, 0.9238], ["Al", 0.8539, 0.3517, 0.4701], ["O", 0.0178, 0.0638, 0.6424], ["O", 0.4553, 0.1425, 0.8568], ["N", 0.4763, 0.949, 0.3274], ["O", 0.3683, 0.1573, 0.4156], ["N", 0.238, 0.0112, 0.2013], ["Ta", 0.0273, 0.3969, 0.7532], ["Ta", 0.5938, 0.6611, 0.1826], ["Al", 0.8725, 0.9513, 0.8187], ["O", 0.5019, 0.3378, 0.9655], ["Ta", 0.372, 0.3218, 0.3445], ["O", 0.0424, 0.4802, 0.9062], ["N", 0.4627, 0.2065, 0.2061], ["N", 0.4185, 0.7039, 0.2237], ["O", 0.1466, 0.3379, 0.6608], ["Al", 0.1398, 0.9092, 0.8389], ["O", 0.4386, 0.3127, 0.6433], ["O", 0.906, 0.8559, 0.7023], ["N", 0.6334, 0.2695, 0.7446], ["Ta", 0.5933, 0.2882, 0.5622], ["Ta", 0.7479, 0.2916, 0.8737], ["O", 0.0141, 0.866, 0.122], ["O", 0.8513, 0.1939, 0.5142], ["O", 0.5267, 0.573, 0.0492], ["O", 0.6955, 0.3203, 0.1404], ["Al", 0.4761, 0.3337, 0.806], ["O", 0.4832, 0.865, 0.5313], ["O", 0.1112, 0.0801, 0.426], ["Al", 0.3828, 0.6011, 0.7565], ["O", 0.8816, 0.669, 0.5243], ["O", 0.679, 0.7801, 0.6383], ["Ta", 0.4608, 0.784, 0.3792], ["N", 0.5995, 0.9191, 0.8481], ["O", 0.6822, 0.149, 0.9338], ["O", 0.9063, 0.6479, 0.0654], ["O", 0.7804, 0.1335, 0.2839], ["N", 0.2036, 0.6786, 0.0747], ["O", 0.5104, 0.3536, 0.4306], ["Al", 0.0716, 0.7299, 0.3852], ["N", 0.2082, 0.2812, 0.2666], ["O", 0.7256, 0.563, 0.2065], ["O", 0.7832, 0.0543, 0.7334], ["O", 0.2435, 0.4317, 0.0563], ["O", 0.1778, 0.8562, 0.6826], ["Al", 0.1539, 0.4085, 0.1866], ["Ta", 0.3303, 0.0601, 0.9313], ["Ta", 0.8206, 0.8148, 0.5708], ["Ta", 0.1179, 0.9674, 0.5569], ["N", 0.4205, 0.75, 0.727], ["O", 0.0116, 0.4411, 0.1448], ["Al", 0.9395, 0.7886, 0.0078], ["Ta", 0.4072, 0.0461, 0.2052], ["O", 0.0313, 0.8513, 0.4777], ["Al", 0.759, 0.0911, 0.4307], ["O", 0.2876, 0.4128, 0.4634], ["Al", 0.2958, 0.376, 0.651], ["O", 0.9488, 0.4218, 0.5704], ["O", 0.4991, 0.5018, 0.7999], ["O", 0.8772, 0.2446, 0.0114], ["Al", 0.6721, 0.8229, 0.953], ["O", 0.4409, 0.9917, 0.0556], ["O", 0.6488, 0.7893, 0.1027], ["Al", 0.5706, 0.7865, 0.75], ["O", 0.8209, 0.8668, 0.9429], ["N", 0.8703, 0.3765, 0.3092], ["O", 0.1004, 0.2754, 0.8833], ["O", 0.2926, 0.9651, 0.5364], ["O", 0.1772, 0.7938, 0.294], ["O", 0.2318, 0.0381, 0.8034], ["O", 0.716, 0.3885, 0.53], ["Ta", 0.3287, 0.5763, 0.1536], ["O", 0.2301, 0.9155, 0.98], ["O", 0.6062, 0.7136, 0.3536], ["O", 0.7175, 0.4484, 0.9151], ["Ta", 0.897, 0.5481, 0.2015], ["Ta", 0.8458, 0.2537, 0.1961], ["Al", 0.3356, 0.8266, 0.618], ["N", 0.6106, 0.1366, 0.4801], ["N", 0.0523, 0.7759, 0.8911], ["O", 0.3179, 0.3535, 0.8144], ["Ta", 0.4644, 0.0385, 0.492], ["O", 0.3081, 0.532, 0.6403], ["O", 0.2194, 0.5332, 0.2665], ["Ta", 0.6036, 0.0761, 0.7941]]}, "structure_after_r2scan": {"lattice_angstrom": [[11.532, 0.21, 0.16], [0.21, 11.018, 0.039], [0.16, 0.039, 11.438]], "sites_fractional": [["O", 0.1076, 0.6147, 0.4907], ["O", 0.9783, 0.5345, 0.7103], ["O", 0.9622, 0.646, 0.3026], ["O", 0.2979, 0.6247, 0.8961], ["N", 0.8997, 0.2622, 0.7744], ["O", 0.3321, 0.7142, 0.4842], ["Al", 0.2552, 0.579, 0.5135], ["Al", 0.5891, 0.5432, 0.9091], ["Ta", 0.1612, 0.8508, 0.1437], ["Al", 0.2189, 0.3399, 0.9357], ["Al", 0.9774, 0.1702, 0.9058], ["Al", 0.8819, 0.1515, 0.6521], ["Ta", 0.5317, 0.3217, 0.1203], ["N", 0.4597, 0.4465, 0.2159], ["O", 0.0046, 0.1587, 0.1865], ["O", 0.9968, 0.0124, 0.8734], ["Al", 0.9794, 0.5497, 0.5577], ["O", 0.7842, 0.937, 0.4737], ["O", 0.5054, 0.0551, 0.6543], ["Ta", 0.1331, 0.1375, 0.2787], ["O", 0.2721, 0.1977, 0.0064], ["O", 0.6353, 0.6893, 0.8705], ["Ta", 0.1511, 0.6232, 0.9557], ["Al", 0.8497, 0.3447, 0.4469], ["O", 0.0136, 0.0652, 0.6458], ["O", 0.4561, 0.1511, 0.8527], ["N", 0.4708, 0.9543, 0.33], ["O", 0.3682, 0.1788, 0.4316], ["N", 0.2362, 0.0128, 0.2091], ["Ta", 0.033, 0.3824, 0.7587], ["Ta", 0.6, 0.6629, 0.183], ["Al", 0.8732, 0.9433, 0.8128], ["O", 0.507, 0.349, 0.9614], ["Ta", 0.3666, 0.3493, 0.3438], ["O", 0.1084, 0.4717, 0.8836], ["N", 0.45, 0.2079, 0.2126], ["N", 0.4195, 0.713, 0.2287], ["O", 0.1491, 0.3343, 0.6576], ["Al", 0.1435, 0.9119, 0.8452], ["O", 0.4431, 0.3242, 0.6453], ["O", 0.9035, 0.8373, 0.7052], ["N", 0.6403, 0.2736, 0.734], ["Ta", 0.5912, 0.2993, 0.551], ["Ta", 0.7422, 0.2888, 0.864], ["O", 0.0047, 0.8725, 0.12], ["O", 0.8433, 0.1869, 0.5066], ["O", 0.5153, 0.5897, 0.0485], ["O", 0.6897, 0.2981, 0.1381], ["Al", 0.4697, 0.3335, 0.8064], ["O", 0.4808, 0.8675, 0.5307], ["O", 0.1046, 0.0828, 0.4304], ["Al", 0.3795, 0.6097, 0.7645], ["O", 0.8774, 0.6613, 0.5132], ["O", 0.6772, 0.7717, 0.6406], ["Ta", 0.4607, 0.7855, 0.3846], ["N", 0.6029, 0.9189, 0.8465], ["O", 0.6764, 0.1475, 0.9275], ["O", 0.9195, 0.6409, 0.06], ["O", 0.7863, 0.1144, 0.2812], ["N", 0.2059, 0.6803, 0.1086], ["O", 0.5037, 0.3714, 0.4284], ["Al", 0.0537, 0.7306, 0.3934], ["N", 0.2123, 0.2829, 0.2755], ["O", 0.7324, 0.5621, 0.1868], ["O", 0.7848, 0.0511, 0.7306], ["O", 0.2523, 0.4398, 0.0557], ["O", 0.1769, 0.8582, 0.687], ["Al", 0.1729, 0.4164, 0.1902], ["Ta", 0.3312, 0.0647, 0.9305], ["Ta", 0.8182, 0.8068, 0.5752], ["Ta", 0.1143, 0.9664, 0.5596], ["N", 0.4201, 0.7597, 0.7297], ["O", 0.0359, 0.4512, 0.1437], ["Al", 0.9459, 0.7864, 0.0064], ["Ta", 0.4005, 0.0451, 0.2028], ["O", 0.0194, 0.8529, 0.4912], ["Al", 0.7532, 0.0848, 0.4285], ["O", 0.2894, 0.4224, 0.4844], ["Al", 0.2958, 0.3814, 0.6519], ["O", 0.9619, 0.4031, 0.518], ["O", 0.4958, 0.5045, 0.7975], ["O", 0.8732, 0.2295, 0.0079], ["Al", 0.6771, 0.8184, 0.9494], ["O", 0.4376, 0.9907, 0.0537], ["O", 0.6497, 0.7931, 0.0997], ["Al", 0.5691, 0.7846, 0.7529], ["O", 0.8249, 0.8578, 0.9377], ["N", 0.8651, 0.3695, 0.2835], ["O", 0.0936, 0.2611, 0.8904], ["O", 0.2888, 0.9724, 0.5388], ["O", 0.1518, 0.8064, 0.3037], ["O", 0.2366, 0.0394, 0.8063], ["O", 0.7154, 0.3933, 0.5117], ["Ta", 0.3554, 0.5852, 0.1439], ["O", 0.225, 0.9243, 0.9888], ["O", 0.6064, 0.7123, 0.3482], ["O", 0.7145, 0.4471, 0.9167], ["Ta", 0.9047, 0.5423, 0.1984], ["Ta", 0.843, 0.2344, 0.1848], ["Al", 0.3367, 0.8344, 0.6191], ["N", 0.6064, 0.1431, 0.4722], ["N", 0.0742, 0.7663, 0.9042], ["O", 0.3135, 0.354, 0.8139], ["Ta", 0.4594, 0.0495, 0.4906], ["O", 0.2874, 0.5465, 0.6618], ["O", 0.2629, 0.5107, 0.2755], ["Ta", 0.6021, 0.0765, 0.7862]]}, "notes_on_the_results": {"known_limit": "Against 12 measured cases on GaN and SiC, ten of this method's conduction edges were within about 0.8 eV, as often high as low. MgO's was about 3 eV too low, and that of an oxide of Al and Ti 1.5 eV too high. So a change in the barrier for electrons between insulators was no better than predicting none. "}, "run_times": ["r²SCAN and HSE06 on the channel's crystal in our DFT code (4 atoms): 11 s on 16 vCPUs (Intel Xeon).", "melt, quench and vibrations of the glass with PET-MAD, 6 runs (107 atoms): 2,196 to 2,547 s each on 4 vCPUs (AMD EPYC).", "r²SCAN relaxation of the glass in our DFT code, 6 runs (107 atoms): 166 to 390 s each on 16 vCPUs (AMD EPYC, Intel Xeon).", "levels of the glass in our DFT code, once with HSE06 and twice with dielectric-dependent PBE0, 6 runs (107 atoms): 155 to 775 s each on 16 vCPUs (AMD EPYC, Intel Xeon).", "melt and quench of the insulator on the channel with PET-MAD, 10 runs (289 atoms): 1,052 to 3,709 s each on 16 vCPUs (AMD EPYC, Intel Xeon).", "r²SCAN relaxation of the stack in our DFT code, 10 runs (379 atoms): 379 to 1,660 s each on 16 vCPUs (AMD EPYC, Intel Xeon)."]}